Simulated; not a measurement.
{"step": "Ru(CH2C(CH)CH2)* → Ru* + CH2C(CH)CH2*", "face": "Ru(0001)", "about": "Part of a network of reactions for the thermal atomic layer deposition of Ru on itself. The slab was cut from the crystal at rev-vdW-DF2's lattice (a = 2.711, c = 4.276 Å), and is 6.4 Å thick, with its lowest 50% of atoms held. In rev-vdW-DF2's tests of this slab with Cl, CO and an adatom, a finer k-mesh than the energies' moved an energy of adsorption by up to 0.01 eV (0.5%), a wider cell (where the site was the same) by 0.01 eV (0.6%), and more held layers by 0.07 eV (3.3%), where the percentages are of those energies' mean size.", "method": "Plane-wave PAW DFT in our DFT code. rev-vdW-DF2 made the structures and vibrations, from starts that learned potentials proposed, and r²SCAN+rVV10, optB88-vdW and RPBE are single points on those structures. optB88-vdW is close kin to rev-vdW-DF2, so their agreement shows little, and RPBE has no dispersion, so it binds large fragments too weakly. A star marks what is adsorbed. Each fragment is alone in its cell on a clean face, where a film that grows is crowded and rough. Energies are electronic, with no zero-point energy unless they say so. The slab is Ru64, with its lowest 32 atoms held, in a cell of 1.02 nm² by 22.5 Å, with a dipole correction. Its k-mesh is 2×2 shifted for structures and 3×3 shifted for energies, which are extrapolated from a Gaussian smearing of 0.2 eV. Each energy had a search for lower electronic states. rev-vdW-DF2's also tested for a magnet, and the other methods have spin only where it found one. Wavenumbers are with the slab held still, so by the reduced mass the stretch of a bond to one of its atoms is too low, by up to about half where that atom is much the lighter. Reactants and products are each at their lowest found, and apart, from runs that aren't among those timed here. Atoms count as bonded within 1.22 times the sum of their covalent radii plus 0.1 Å, and hollows of different stacking aren't told apart.", "search": "The learned potential PET-MAD began 32 scans, and refined the lowest, which it also tried at 24 other places. Another learned potential climbed from 32 copies of the lowest tops. DFT tried 3 of the lowest paths, and a lower one may exist. Moves between sites and conformers are taken to be faster than the step. One calculator jumped between all these structures, which is the likely cause of any warning on its trajectory's energy.", "known_errors": ["Against 15 barriers of small molecules on Ru, Rh, Ir and NiAl, derived from measurements (three are those of functionals that match molecular beams, one of them RPBE), the mean absolute error was 0.41 eV (46% of the mean size) in rev-vdW-DF2, 0.50 (55%) in r²SCAN+rVV10, 0.35 (39%) in optB88-vdW and 0.16 (18%) in RPBE. On average rev-vdW-DF2 put the 7 from the gas 0.56 eV (77%) too low, the 5 splittings on the surface 0.29 eV (31%) too low and the 3 recombinations 0.28 eV (22%) too high. In rev-vdW-DF2, 29 differences between them of over 0.2 eV (0.87 on average) were 58% off, and 86% had the right sign. So rev-vdW-DF2 missed our pass mark (0.2 eV and 25%, with differences under 50% off and 85% right in sign). RPBE met it. Trends between faces are barely tested. No measured case had a halogen, a precursor or a large ligand, or was on Mo or a silicide.", "In all 26 whole reactions that were checked against tabulated enthalpies (of metal halides, carbonyls and RuO₄), all four methods put the way from the gaseous precursor to the film too far uphill, by a mean 1.6 to 1.9 eV a molecule (47% to 57% of the mean size). Their spread doesn't show this error, and how it's shared among the steps is unknown.", "A random 162 steps were searched again on PET-MAD alone, about three times as hard and from another seed. In rev-vdW-DF2 its top was over 0.1 eV lower (about 14% of a typical barrier) in 24, and that much higher in 11. Only 10 of the lower ones were converged saddles that lead to the products, and those were at most 0.5 eV lower.", "As a test of the program alone, VASP made r²SCAN+rVV10 single points on the same structures for 1099 steps of smaller fragments without spin. Its barriers differed from our DFT code's by a mean 0.004 eV (0.6% of their mean size), and by at most 0.03."], "outcome": "The top is a saddle that was converged on DFT's forces, with a negative curvature along its mode. DFT relaxations from its two sides gave the structures before and after it. Those could stop at 0.05 eV/Å, so either may be a shelf and no true minimum.", "top_above_the_reactants_eV": {"rev-vdW-DF2": 0.71, "r²SCAN+rVV10": 0.79, "optB88-vdW": 0.73, "RPBE": 0.73, "range": "0.08 eV, 11% of their mean size (0.08 eV without RPBE)"}, "reaction_energy_eV": {"rev-vdW-DF2": 0.27, "r²SCAN+rVV10": 0.29, "optB88-vdW": 0.32, "RPBE": 0.28, "range": "0.05 eV, 17% of their mean size (0.05 eV without RPBE)", "signs": "agree"}, "rates": {"about": "By transition-state theory, at kT/h over the highest in free energy of the top and the two sides, with no tunnelling, diffusion or count of equivalent paths. Where two fragments meet, a constant is per site, and is to be multiplied by both coverages. The adsorbate's atoms vibrate harmonically on a rigid slab, with imaginary modes and those under 50 cm⁻¹ raised to that, which understates the entropy of what is loosely bound.", "°C": [200, 300, 400], "forward": {"rev-vdW-DF2_zero_point_change_to_the_top_eV": -0.04, "rev-vdW-DF2_prefactor_over_the_top_at_300_°C_per_s": "1.0e+13", "log10_rate_constant_per_s": {"rev-vdW-DF2": [5.8, 7.1, 8.0], "r²SCAN+rVV10": [5.0, 6.4, 7.4], "optB88-vdW": [5.6, 6.9, 7.9], "RPBE": [5.6, 7.0, 7.9], "range": [0.8, 0.7, 0.6], "range_without_RPBE": [0.8, 0.7, 0.6]}}, "backward": {"rev-vdW-DF2_zero_point_change_to_the_top_eV": 0.0, "rev-vdW-DF2_prefactor_over_the_top_at_300_°C_per_s": "6.4e+12", "log10_rate_constant_per_s": {"rev-vdW-DF2": [8.1, 8.9, 9.5], "r²SCAN+rVV10": [7.4, 8.4, 9.1], "optB88-vdW": [8.4, 9.2, 9.7], "RPBE": [8.0, 8.9, 9.5], "range": [1.0, 0.8, 0.6], "range_without_RPBE": [1.0, 0.8, 0.6]}}}, "in_rev-vdW-DF2": {"apart": {"Ru(CH2C(CH)CH2)*": "Ru to 3 Ru; C to 1 Ru (×3)", "Ru*": "Ru to 3 Ru", "CH2C(CH)CH2*": "C to 3 Ru; C to 1 Ru (×3)"}, "along_the_path": {"before": {"eV_against_the_top_on_the_structures_mesh": -0.71, "parting_Ru1–C2_Å": 2.01, "bonded": "Ru to 3 Ru; C to 1 Ru (×3)"}, "top": {"eV_against_the_top_on_the_structures_mesh": 0.0, "parting_Ru1–C2_Å": 2.71, "bonded": "Ru to 3 Ru; C to 2 Ru; C to 1 Ru (×3)"}, "after": {"eV_against_the_top_on_the_structures_mesh": -0.02, "parting_Ru1–C2_Å": 3.03, "bonded": "Ru to 3 Ru; C to 2 Ru; C to 1 Ru (×3)"}}, "at_the_top": {"bonds_to_the_slab_Å": {"Ru1–Ru(s)": [2.36, 2.38, 2.45], "C2–Ru(s)": [2.02, 2.35], "C4–Ru(s)": [2.2], "C5–Ru(s)": [2.17], "C8–Ru(s)": [2.25]}, "own_bonds_Å": {"C2–C4": 1.47, "C4–C5": 1.47, "C4–C8": 1.44}, "bader_charge_e": -0.6, "bader_charges_e": {"Ru1": 0.02, "C2": -0.36, "C4": -0.07, "C5": -0.17, "C8": -0.16}, "work_function_eV": {"clean": 5.3, "with_it": 4.43}, "d_band_centre_of_the_bonded_atoms_when_clean_eV": -1.46, "largest_move_of_a_slab_atom_Å": 0.17, "wavenumbers_cm-1": "124i 90 108 120 142 210 293 347 383 443 556 584 621 705 729 832 873 928 962 994 1093 1272 1283 1396 1425 2885 2937 3004 3009 3088", "structure_Å": "Ru1 0.00 0.00 1.77; C2 2.20 -1.58 1.78; H3 3.03 -1.11 2.34; C4 1.87 -2.95 2.15; C5 0.47 -3.42 2.15; H6 0.34 -4.42 2.57; H7 -0.24 -2.71 2.60; C8 2.98 -3.84 2.32; H9 2.78 -4.88 2.62; H10 3.93 -3.44 2.68; Ru(s) -1.41 -0.90 0.08; Ru(s) 1.49 -0.86 0.02; Ru(s) 0.05 1.63 0.08; Ru(s) 2.79 -3.20 0.17; Ru(s) 0.04 -3.27 0.03"}}, "run_times": ["a search for a fragment's poses with the learned potential PET-MAD (74 atoms): 352 s on 16 vCPUs (AMD EPYC).", "a search for a step's saddles with the learned potential PET-MAD (74 atoms): 1,247 s on 16 vCPUs (AMD EPYC).", "rev-vdW-DF2 search for a saddle and its ends in our DFT code, with the learned potential PET-MAD choosing the steps, 2 runs (74 atoms): 227 to 369 s each on 16 vCPUs (AMD EPYC).", "rev-vdW-DF2 relaxation of a slab in our DFT code (64 atoms): 29 s on 16 vCPUs (AMD EPYC).", "rev-vdW-DF2 single point on a slab in our DFT code, with a search for lower electronic states, 3 runs (64 to 74 atoms): 16 to 310 s each on 16 vCPUs (AMD EPYC).", "r²SCAN+rVV10 single point on a slab in our DFT code, with a search for lower electronic states, 2 runs (64 to 74 atoms): 128 to 130 s each on 16 vCPUs (AMD EPYC).", "optB88-vdW single point on a slab in our DFT code, with a search for lower electronic states, 2 runs (64 to 74 atoms): 32 to 56 s each on 16 vCPUs (AMD EPYC).", "RPBE single point on a slab in our DFT code, with a search for lower electronic states, 2 runs (64 to 74 atoms): 24 to 33 s each on 16 vCPUs (AMD EPYC).", "searches for saddles and their ends with a learned potential, and not DFT (74 atoms): 12 s on one shared H100.", "rev-vdW-DF2 force constants of an adsorbate by finite differences in our DFT code, 2 runs (74 atoms): 423 to 837 s each on 16 vCPUs (AMD EPYC, Intel Xeon)."]}